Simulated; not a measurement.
{"formula": "PdN4H12I8", "space_group": "P2_1/m", "property": "electric field gradients and quadrupole couplings", "method": {"name": "r²SCAN+rVV10", "program": "dft", "known_error": "In our tests on 74 crystals, 83 quadrupole couplings of various elements lay typically 10% from the measured ones, and within 25% four times in five, though small ones can be far off."}, "notes": ["The gradients are for atoms at rest. Vzz is the tensor's principal value of largest size. A coupling is the size of eQVzz/h, for the isotope's tabulated quadrupole moment Q (Stone, IAEA, INDC(NDS)-0833, 2021). A site's number counts its element's sites in the structure's order.", "Spin–orbit coupling is left out, which can move the gradients at and beside I. In our tests it moved some heavy elements' by next to nothing, and Bi's in Bi₂Se₃ by over half.", "Our tests had no ²H, and no ¹⁴N in a molecule. Where water or a CH₃, NH₃ or NH₄ group turns, a measured coupling is an average, and can be far smaller.", "The remaining notes are on the crystal's structure and ground state.", "With spin–orbit coupling a gap in r²SCAN+rVV10 is usually too narrow, so it needn't be nearer the real one than the gap without."], "caution": "Some of these results are doubtful; see the notes after them.", "values": {"sites": {"Pd": {"Vzz_1e21_V_per_m2": null}, "N1": {"Vzz_1e21_V_per_m2": -3.22, "asymmetry": 0.12, "isotope": "14N", "quadrupole_coupling_size_MHz": 1.59, "highest_NQR_line_MHz": 1.24}, "N2": {"Vzz_1e21_V_per_m2": -3.41, "asymmetry": 0.05, "isotope": "14N", "quadrupole_coupling_size_MHz": 1.69, "highest_NQR_line_MHz": 1.29}, "H1": {"Vzz_1e21_V_per_m2": 3.4, "asymmetry": 0.06, "isotope": "2H", "quadrupole_coupling_size_MHz": 0.235, "highest_NQR_line_MHz": 0.18}, "H2": {"Vzz_1e21_V_per_m2": 3.25, "asymmetry": 0.05, "isotope": "2H", "quadrupole_coupling_size_MHz": 0.224, "highest_NQR_line_MHz": 0.171}, "H3": {"Vzz_1e21_V_per_m2": 3.35, "asymmetry": 0.05, "isotope": "2H", "quadrupole_coupling_size_MHz": 0.231, "highest_NQR_line_MHz": 0.176}, "H4": {"Vzz_1e21_V_per_m2": 3.32, "asymmetry": 0.05, "isotope": "2H", "quadrupole_coupling_size_MHz": 0.229, "highest_NQR_line_MHz": 0.175}, "H5": {"Vzz_1e21_V_per_m2": 3.39, "asymmetry": 0.06, "isotope": "2H", "quadrupole_coupling_size_MHz": 0.235, "highest_NQR_line_MHz": 0.179}, "H6": {"Vzz_1e21_V_per_m2": 3.36, "asymmetry": 0.05, "isotope": "2H", "quadrupole_coupling_size_MHz": 0.232, "highest_NQR_line_MHz": 0.177}, "I1": {"Vzz_1e21_V_per_m2": 137, "asymmetry": 0.02, "Vzz_axis": "towards a neighbouring I", "isotope": "127I", "quadrupole_coupling_size_MHz": 2277, "highest_NQR_line_MHz": 683}, "I2": {"Vzz_1e21_V_per_m2": 139, "asymmetry": 0.02, "Vzz_axis": "towards a neighbouring I", "isotope": "127I", "quadrupole_coupling_size_MHz": 2313, "highest_NQR_line_MHz": 694}, "I3": {"Vzz_1e21_V_per_m2": 103, "asymmetry": 0.05, "Vzz_axis": "towards a neighbouring I", "isotope": "127I", "quadrupole_coupling_size_MHz": 1709, "highest_NQR_line_MHz": 512}, "I4": {"Vzz_1e21_V_per_m2": 54.4, "asymmetry": 0.87, "Vzz_axis": "towards a neighbouring I", "isotope": "127I", "quadrupole_coupling_size_MHz": 905, "highest_NQR_line_MHz": 244}, "I5": {"Vzz_1e21_V_per_m2": 117, "asymmetry": 0.14, "Vzz_axis": "towards a neighbouring I", "isotope": "127I", "quadrupole_coupling_size_MHz": 1944, "highest_NQR_line_MHz": 581}, "I6": {"Vzz_1e21_V_per_m2": 108, "asymmetry": 0.12, "Vzz_axis": "towards a neighbouring I", "isotope": "127I", "quadrupole_coupling_size_MHz": 1803, "highest_NQR_line_MHz": 539}, "I7": {"Vzz_1e21_V_per_m2": -31.5, "asymmetry": 0.85, "Vzz_axis": "along b", "isotope": "127I", "quadrupole_coupling_size_MHz": 525, "highest_NQR_line_MHz": 142}, "I8": {"Vzz_1e21_V_per_m2": 70.1, "asymmetry": 0.05, "Vzz_axis": "towards a neighbouring I", "isotope": "127I", "quadrupole_coupling_size_MHz": 1166, "highest_NQR_line_MHz": 350}}}, "structure": {"cell": {"a": 9.55, "b": 8.334, "c": 12.662, "beta": 102.22}, "sites": [["Pd", "2e", 0.1484, 0.25, 0.2359], ["N", "4f", 0.0016, 0.0772, 0.2515], ["N", "4f", 0.2941, 0.0753, 0.2203], ["H", "4f", 0.0619, 0.55, 0.8218], ["H", "4f", 0.05, 0.5267, 0.2834], ["H", "4f", 0.0647, 0.6109, 0.6989], ["H", "4f", 0.2451, -0.026, 0.1848], ["H", "4f", 0.3519, 0.0436, 0.2947], ["H", "4f", 0.3654, 0.1093, 0.1748], ["I", "2e", 0.1015, 0.25, 0.5496], ["I", "2e", 0.2025, 0.25, 0.9078], ["I", "2e", 0.382, 0.25, 0.5128], ["I", "2e", 0.4822, 0.25, 0.8448], ["I", "2e", 0.6029, 0.25, 0.1033], ["I", "2e", 0.6772, 0.25, 0.3319], ["I", "2e", 0.7908, 0.25, 0.5984], ["I", "2e", 0.9185, 0.25, 0.9591]], "relaxed_in": "r²SCAN+rVV10", "starting_structure": "a calculated one from the Materials Project"}, "ground_state": {"method": "r²SCAN+rVV10", "program": "dft", "energy_above_hull_meV_per_atom": 58, "magnetic_order": "none"}, "notes_on_the_results": {"notes": ["In 10²¹ V/m², Vzz comes out as −8.46 (asymmetry 0.02) at Pd. That isn't given as a value, since it's what is left of large parts that cancel, on which our codes have disagreed.", "By Löwdin's projections, I1's p orbital along the axis of Vzz holds 1.10 electrons, and the two across it 1.98 each on average; I2's p orbital along the axis of Vzz holds 1.09 electrons, and the two across it 1.96 each on average; I5's p orbital along the axis of Vzz holds 1.19 electrons, and the two across it 1.95 each on average. These counts move charge from anions to cations, so they compare only between sites with like neighbours, and to about 0.03 electron. In our tests such counts followed large changes of a gradient, but not always those of about 10%.", "Where the asymmetry is near 1, Vzz's sign and axis say little.", "The remaining notes are on the crystal's structure and ground state.", "The ground state's band edges weren't searched for again with spin–orbit coupling, so its gap with that may be too wide.", "In our tests on crystals of molecules, so narrow a gap in r²SCAN+rVV10 was typically 25 to 40% narrower than HSE06's."]}, "run_times": {"this_property": ["r²SCAN+rVV10 single point with electric field gradients (50 atoms, 48 k-points): 56 s on 16 vCPUs (Intel Xeon).", "r²SCAN+rVV10 single point (50 atoms, 48 k-points): 92 s on 16 vCPUs (Intel Xeon).", "Together these used 39 vCPU-minutes."]}}